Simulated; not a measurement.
{"formula": "LiPuIr", "space_group": "P4/nmm", "property": "orbital make-up of the electronic states", "method": {"name": "r²SCAN, with Löwdin's projections of the states", "program": "our DFT code", "known_error": "In our tests on 61 crystals, our DFT code and VASP agreed within 0.05 eV on a centre and 1 point on a share nine times in ten, but another choice of orbitals often changes a share by 10 to 60% of itself, and typically moves a centre by 0.1 eV, or by 0.3 for an early metal's d and 0.7 for a metal's p."}, "notes": ["Our DFT code projects the states on free atoms' orbitals, made orthogonal by Löwdin's method, and our own script averages over energy, so counts and shares are approximate.", "A shell's centre is the mean energy of the middle 80% of its filled states, over all its element's atoms, and its marks are the means around their 10% and 90% points. Its count includes its share of the bonds, so a formally empty shell has one too.", "Energies are from the Fermi level, and states are counted down to −12 eV, or −17 for Pu 6d. A shell may have gaps between its marks, so its centre is a mean and needn't be a level. Weight in a distant band can pull a mark far out, and the centre too.", "In reality the 5f states of Pu are much changed by spin–orbit coupling and by correlation, which are left out, so their figures are only a rough guide.", "Densities of states are of both spins, and are converged to about 5%, except beside narrow peaks and in dips. Those at the Fermi level are averaged over about 0.1 eV, so beside a steep edge they take in its tail.", "The rest of the states lies in shells that aren't named, such as most elements' outer s, or in no orbital, as between the atoms. Most metals' empty p shells aren't projected on, so their neighbours' counts and shares take in part of that weight.", "The d shell of Pu is wide enough to take in part of the neighbours' states, so its weight in the filled states and at the Fermi level can be too high.", "These states are calculated without spin–orbit coupling, which would split Ir 5d.", "The remaining notes are on the crystal's structure and ground state.", "A partly filled 5f shell has several states in r²SCAN, and a calculation can end in one that is up to 0.1 eV per atom above the lowest, with another gap and another ranking of the magnetic orders. In our tests, r²SCAN's volumes for metals with moments on plutonium ran from 6% too small to 10% too large.", "The ground state's moments on plutonium are the spins alone, without the orbital moments that spin–orbit coupling brings. The real moments on plutonium, and their order, may be quite different, and in many such metals they vanish.", "DFT can miss strong correlation in the 5f bands of plutonium, so the real states at the Fermi level may be quite different.", "r²SCAN can give a metal moments that are too large, or that the real one lacks, and can choose the wrong order."], "caution": "The crystal's structure or ground state is in some doubt; see the notes after the results.", "structure": {"origin_choice": 2, "cell": {"a": 3.892, "c": 7.567}, "sites": [["Li", "2a", 0.75, 0.25, 0], ["Pu", "2c", 0.25, 0.25, 0.3367], ["Ir", "2c", 0.25, 0.25, 0.7287]], "relaxed_in": "r²SCAN", "starting_structure": "a calculated one from the Alexandria database"}, "values": {"filled_shells": {"Pu 6d": {"electrons_per_atom": 2.6, "centre_eV": -2.68, "lower_mark_eV": -4.1, "upper_mark_eV": -0.6}, "Pu 5f": {"electrons_per_atom": 5.2, "centre_eV": -1.34, "lower_mark_eV": -2.7, "upper_mark_eV": -0.3}, "Ir 5d": {"electrons_per_atom": 8.0, "centre_eV": -2.71, "lower_mark_eV": -3.6, "upper_mark_eV": -1.5}}, "states_at_the_fermi_level_per_eV_per_atom": 0.82, "mean_states_per_eV_per_atom_in_ranges_from_the_fermi_level": {"−1.5 to 0 eV": 1.24, "−0.3 to 0 eV": 0.87, "0 to 0.3 eV": 1.04, "0 to 1.5 eV": 0.87}, "shares_at_the_fermi_level_percent": {"Pu 5f": 69, "Pu 6d": 13, "Ir 5d": 10, "the rest": 8}, "states_at_the_fermi_level_per_eV_per_atom_of_its_element": {"Pu 6d": 0.31, "Pu 5f": 1.7, "Ir 5d": 0.26}}, "ground_state": {"method": "r²SCAN", "program": "our DFT code", "energy_above_hull_meV_per_atom": 0, "magnetic_order": "antiferromagnetic"}, "notes_on_the_results": {"notes": ["Within 1.5 eV of the Fermi level the density of states, per eV and atom and averaged over about 0.1 eV, is highest (2.20) at −1.40 eV. It stays above half of that from −1.58 to −0.93 eV, which reaches beyond those 1.5 eV. Within 1.5 eV of the Fermi level it is lowest (0.45) at +1.05 eV.", "The remaining notes are on the crystal's structure and ground state.", "A distortion to a lower symmetry strains the crystal by up to 0.5% and shifts atoms by up to 0.08 Å, which is averaged out in the structure that is given."]}, "run_times": {"this_property": ["Our DFT code, r²SCAN single point with density of states (12 atoms, 245 k-points, 1,296-point k-mesh for the density of states, spin-polarised): 2.2 min on 16 vCPUs (AMD EPYC)."]}}